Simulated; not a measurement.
{"formula": "Mg3Te4O11", "space_group": "P-1", "property": "refractive index and optical absorption", "method": {"name": "r²SCAN by independent particles, moved to HSE06's gap, without excitons, local fields, phonons or spin–orbit coupling", "program": "dft", "known_error": "In our tests on 54 crystals with direct gaps over 1.2 eV, it missed the refractive index measured below the gap by 3% on average, while Abbe numbers were about a quarter too high, and absorption near the edge was often only half the measured."}, "notes": ["Local fields, which are strong in a molecule or a molecular ion, would lower the index most along its bonds, and can halve the birefringence. If p, d or f levels of Te form a band edge, spin–orbit coupling mixes them, which can brighten a weak or forbidden transition, though not one that parity forbids, and can shrink the spread between polarisations.", "Coordinates of k are in the reciprocal axes of the conventional cell.", "The remaining notes are on the crystal's structure and ground state.", "The gap in r²SCAN is typically 20 to 30% too narrow, by our tests."], "values": {"refractive_index_at_long_wavelengths": 1.99, "electronic_permittivity": 3.97, "refractive_index_at_589_nm": 2.05, "refractive_index_at_589_nm_by_polarisation": {"at 39° from a": 1.96, "at 48° from c": 2.09, "at 28° from b": 2.1}, "birefringence_at_long_wavelengths": 0.121, "birefringence_at_589_nm": 0.142, "abbe_number": 25, "onset_of_direct_absorption_at_1_per_μm_eV": 4.3, "onset_above_band_gap_eV": 0.13, "onset_of_direct_absorption_at_10_per_μm_eV": 4.55, "direct_absorption_at_589_nm_per_μm": 0, "efficiency_of_an_ideal_solar_cell_0.5_μm_thick_by_direct_absorption_percent": 0.0}, "structure": {"cell": {"a": 8.2, "b": 8.46, "c": 8.955, "alpha": 63.66, "beta": 69.16, "gamma": 71.38}, "sites": [["Mg", "2i", 0.0365, 0.2979, 0.3393], ["Mg", "2i", 0.4205, 0.5315, 0.3548], ["Mg", "2i", 0.4589, 0.1542, 0.0904], ["Te", "2i", 0.1693, 0.8738, 0.2304], ["Te", "2i", 0.1958, 0.5853, 0.9466], ["Te", "2i", 0.2477, 0.22, 0.7577], ["Te", "2i", 0.3062, 0.9409, 0.5506], ["O", "2i", 0.0836, 0.8756, 0.6657], ["O", "2i", 0.1067, 0.4941, 0.8346], ["O", "2i", 0.1608, 0.6712, 0.4409], ["O", "2i", 0.2119, 0.1895, 0.4873], ["O", "2i", 0.2582, 0.366, 0.1208], ["O", "2i", 0.2856, 0.9906, 0.2898], ["O", "2i", 0.338, 0.1101, 0.9524], ["O", "2i", 0.3506, 0.9763, 0.7484], ["O", "2i", 0.3661, 0.7301, 0.1306], ["O", "2i", 0.4098, 0.6143, 0.7773], ["O", "2i", 0.4263, 0.3483, 0.5992]], "relaxed_in": "r²SCAN", "starting_structure": "a calculated one from the Alexandria database"}, "ground_state": {"method": "r²SCAN", "program": "dft", "energy_above_hull_meV_per_atom": 71, "magnetic_order": "none"}, "notes_on_the_results": {"notes": ["Every transition is moved up by 0.79 eV, which makes the least direct gap 4.28 eV, as in HSE06. The band gap in HSE06 is 4.16 eV, and without phonons nothing is absorbed between the two.", "The transition across r²SCAN's least direct gap, at a point near k = (0.26, 0.01, 0.23), is weak: its Kane energy 2|p|²/m is 0.43 eV, as a mean over polarisations. The first transition at that point whose mean Kane energy is 1 eV or more lies 1.09 eV higher.", "Some polarisation reaches 1 per μm at 4.28 eV, and at 4.51 eV all of them do, a spread of 0.23 eV. The first polarisation lies at 34° from c and the last at 49° from b, 89° apart.", "Up to 11 eV, the mean ε₂, smoothed by 0.1 eV, has a peak of 4.9 at 7.3 eV.", "The onsets share the error of HSE06's gap. In our tests on crystals other than halides to which it gave 4 to 6 eV, HSE06 missed 14 measured band gaps by 0.4 eV on average, nearly always too narrow, and 28 edges of absorption by as much, either way."]}, "run_times": {"this_property": ["HSE06 single point with band energies (36 atoms, 12 k-points, bands at 8 k-points): 38 s on 16 vCPUs (Intel Xeon).", "r²SCAN single point with independent-particle optics (36 atoms, 36 k-points, 269 bands, k·p interpolation between the k-points): 58 s on 16 vCPUs (Intel Xeon).", "r²SCAN single point with independent-particle optics (36 atoms, 36 k-points, 1 k-point for the optics, 57 empty bands): 25 s on 16 vCPUs (Intel Xeon).", "Together these used 32 vCPU-minutes."]}}